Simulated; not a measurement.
{"material": "amorphous Hf₆₇Y₃₃ oxide", "family": "amorphous high-κ oxides", "design": {"base": "Hf", "second": "Y", "second_percent": 33, "third": null, "third_percent": 0, "fourth": null, "fourth_percent": 0, "nitrogen": 0}, "nominal_atomic_percent": {"Hf": 23.63, "O": 64.73, "Y": 11.64}, "method": "One cell of this glass, which learned potentials quenched from the melt and DFT then relaxed. One cell's values scatter about the glass's. Springs kept the hot anions from pairing. So fast a quench leaves more disorder than a real glass has, and the composition may really crystallise or unmix. VASP then calculated the cells in r²SCAN+rVV10 at one k-point, without spin. A cell counts as relaxed if no force is over 0.15 eV/Å. A learned potential proposes how the ions follow a strain or a field, and directions in which it slides are pinned. That can leave one cell's modulus a fifth too high. The moduli are Voigt's averages, an upper bound. Neighbours are counted within 1.32 times the cation's usual distance to its three nearest anions, and their means are over the cations. The mean bond length averages each kind of bond's median. The formation energy is from the elements' crystals and molecules, whose runs had their own cutoff and k-meshes, with no correction. The electrons' responses are plain r²SCAN's. The spectrum is of independent electrons on a finer mesh, with the empty bands raised by HSE06's shift. Tauc's line is fitted where α is 30,000 to 200,000 per cm, and no gap is given where it ends well below the cells' lowest transitions. The index is at 633 nm, from ε∞ in a finite field, with that spectrum's dispersion.", "check_against_measurements": {"summary": "Against measurements on dense films and bulk glasses of oxides and oxynitrides, this method's mean error, and its root-mean-square error in a change, were: density 1% low and 5% (45 cases); Young's modulus 18% low and 21% (29 cases); index 1% high and 3% (34 cases); dielectric constant κ 3% low and 37% (76 cases); Tauc gap 13% low and 23% (31 cases, and 1 with no value). Over amorphous materials of all sorts, they were 1% high and 2% for 50 bond lengths, and 1% high and 13% for 53 coordination numbers. No formation energy or thermal conductivity was compared.", "properties": {"density": {"bar": "met", "least_change_taken_as_resolved": "12%"}, "Young's modulus": {"bar": "missed, with an error in a change of 21% (23% among films), against a bar of 11% and 64% for predicting no change", "least_change_taken_as_resolved": "26%"}, "refractive index": {"bar": "missed, with an error in a change of 4.1% among films, against a bar of 3.5% and 19% for predicting no change", "least_change_taken_as_resolved": "7%"}, "dielectric constant κ": {"bar": "missed, with an error in a change of 37% (45% among films), against a bar of 15% and 90% for predicting no change", "least_change_taken_as_resolved": "57%"}, "Tauc gap": {"bar": "missed, with an error in a change of 23%, against a bar of 9% and 39% for predicting no change", "least_change_taken_as_resolved": "26%"}, "mean bond length": {"bar": "missed, with an error in a change of 2.7% among films, against a bar of 2% and 22% for predicting no change", "least_change_taken_as_resolved": "4%"}, "mean coordination number": {"bar": "missed, with an error in a change of 13% (15% among films), against a bar of 10% and 69% for predicting no change", "least_change_taken_as_resolved": "17%"}}}, "atoms_in_the_cell": {"Hf": 24, "O": 66, "Y": 12}, "density_g_per_cm3": 8.072, "youngs_modulus_gpa": 140.19, "mean_coordination": 6.472, "mean_bond_length_angstrom": 2.172, "formation_energy_ev_per_atom": -3.778, "bulk_modulus_gpa": 122.303, "shear_modulus_gpa": 53.55, "failures": [], "structure_from_the_learned_potential": {"cubic_cell_side_angstrom": 10.992, "positions_angstrom": {"Hf": [[9.024, 6.605, 6.812], [0.877, 2.334, 6.303], [8.253, 7.021, 3.699], [1.014, 7.233, 4.42], [10.53, 9.329, 2.398], [10.549, 4.282, 3.209], [7.581, 1.037, 7.25], [3.19, 9.506, 5.149], [9.715, 4.193, 9.032], [6.358, 4.033, 2.182], [7.209, 10.049, 1.808], [5.418, 6.655, 6.497], [8.852, 6.483, 0.654], [3.081, 8.272, 8.513], [1.406, 3.155, 10.895], [6.577, 9.741, 5.162], [1.73, 10.926, 10.73], [2.979, 4.269, 2.913], [4.575, 9.359, 0.128], [10.428, 8.251, 9.319], [1.804, 7.268, 0.692], [4.511, 1.806, 0.188], [8.567, 2.394, 0.477], [4.124, 5.509, 10.957]], "O": [[2.443, 8.981, 10.604], [3.475, 3.595, 10.602], [2.517, 1.473, 0.984], [10.155, 8.107, 4.022], [8.464, 0.572, 1.315], [4.923, 8.643, 9.29], [7.303, 5.993, 2.03], [6.579, 9.322, 0.088], [3.502, 6.797, 7.252], [10.144, 6.151, 8.506], [3.954, 5.068, 4.398], [1.125, 7.948, 8.327], [8.858, 3.195, 2.347], [0.632, 10.698, 1.4], [6.293, 10.372, 7.266], [2.772, 1.667, 6.694], [5.181, 0.04, 1.41], [1.464, 1.55, 9.588], [2.989, 7.695, 4.169], [5.288, 1.924, 9.366], [6.556, 8.593, 3.219], [0.056, 6.596, 6.108], [0.839, 3.296, 1.952], [10.874, 7.244, 0.114], [1.238, 5.246, 3.768], [5.45, 4.694, 6.964], [2.799, 6.526, 9.858], [8.088, 8.165, 5.388], [10.375, 2.491, 10.657], [4.819, 10.898, 5.26], [3.77, 0.051, 10.157], [10.689, 3.01, 7.741], [1.134, 8.092, 2.391], [5.915, 2.176, 6.872], [2.27, 5.405, 1.232], [5.806, 5.406, 10.085], [1.896, 4.133, 6.537], [8.952, 5.448, 4.87], [4.55, 2.849, 2.06], [8.252, 10.857, 5.693], [8.774, 4.677, 10.829], [8.565, 7.753, 10.126], [5.046, 8.354, 5.419], [0.011, 0.538, 6.779], [6.851, 0.131, 3.555], [4.052, 7.661, 1.141], [8.482, 2.342, 5.951], [1.228, 9.08, 5.353], [0.745, 4.534, 9.668], [4.738, 5.254, 1.947], [8.745, 8.567, 1.833], [8.257, 4.776, 7.595], [8.271, 2.537, 9.153], [6.436, 6.111, 4.704], [10.315, 10.847, 3.7], [2.84, 10.753, 3.575], [6.966, 7.171, 7.547], [8.437, 10.908, 8.701], [6.574, 2.871, 0.543], [10.909, 2.582, 4.441], [9.841, 6.004, 2.401], [2.858, 2.555, 4.034], [3.176, 9.772, 7.224], [6.537, 2.992, 3.846], [9.377, 8.519, 7.617], [0.056, 10.122, 9.793]], "Y": [[10.174, 9.681, 5.84], [6.377, 3.768, 8.867], [8.669, 1.422, 4.012], [4.37, 0.589, 7.726], [7.198, 8.989, 8.869], [1.36, 5.749, 7.851], [1.274, 1.18, 2.977], [3.837, 3.482, 5.969], [10.337, 0.998, 8.837], [4.874, 7.058, 3.288], [7.25, 4.065, 5.656], [4.683, 1.052, 3.425]]}}, "structure_relaxed_by_dft": {"cubic_cell_side_angstrom": 10.964, "positions_angstrom": {"Hf": [[9.0, 6.589, 6.797], [0.868, 2.342, 6.273], [8.243, 6.99, 3.677], [1.02, 7.223, 4.396], [10.502, 9.292, 2.371], [10.474, 4.301, 3.243], [7.569, 1.032, 7.245], [3.191, 9.474, 5.14], [9.697, 4.194, 9.022], [6.355, 3.994, 2.183], [7.182, 10.025, 1.805], [5.388, 6.627, 6.475], [8.798, 6.474, 0.641], [3.055, 8.247, 8.496], [1.413, 3.176, 10.897], [6.571, 9.71, 5.15], [1.735, 10.915, 10.699], [2.955, 4.262, 2.912], [4.569, 9.336, 0.125], [10.379, 8.253, 9.298], [1.79, 7.244, 0.676], [4.505, 1.815, 0.185], [8.548, 2.392, 0.471], [4.134, 5.531, 10.947]], "O": [[2.446, 8.959, 10.588], [3.49, 3.602, 10.579], [2.512, 1.487, 0.987], [10.131, 8.08, 3.995], [8.455, 0.574, 1.339], [4.901, 8.617, 9.26], [7.265, 5.972, 2.033], [6.572, 9.32, 0.067], [3.471, 6.779, 7.22], [10.106, 6.154, 8.499], [3.948, 5.067, 4.397], [1.102, 7.935, 8.312], [8.783, 3.22, 2.339], [0.639, 10.664, 1.391], [6.286, 10.342, 7.248], [2.758, 1.661, 6.659], [5.173, 0.024, 1.418], [1.477, 1.572, 9.562], [2.994, 7.67, 4.143], [5.281, 1.928, 9.323], [6.554, 8.564, 3.215], [0.028, 6.581, 6.088], [0.821, 3.303, 1.963], [10.825, 7.261, 0.125], [1.223, 5.237, 3.764], [5.431, 4.676, 6.971], [2.782, 6.504, 9.823], [8.087, 8.124, 5.373], [10.361, 2.504, 10.638], [4.814, 10.862, 5.263], [3.775, 0.055, 10.134], [10.679, 3.025, 7.727], [1.146, 8.064, 2.385], [5.916, 2.175, 6.828], [2.254, 5.376, 1.216], [5.823, 5.423, 10.082], [1.89, 4.129, 6.506], [8.968, 5.366, 4.793], [4.55, 2.831, 2.055], [8.239, 10.822, 5.678], [8.723, 4.651, 10.802], [8.519, 7.73, 10.089], [5.035, 8.324, 5.394], [0.009, 0.544, 6.752], [6.839, 0.122, 3.557], [4.045, 7.603, 1.117], [8.485, 2.329, 5.951], [1.234, 9.045, 5.348], [0.733, 4.554, 9.669], [4.725, 5.215, 1.952], [8.711, 8.534, 1.817], [8.241, 4.761, 7.569], [8.264, 2.518, 9.131], [6.448, 6.079, 4.713], [10.296, 10.804, 3.686], [2.828, 10.733, 3.582], [6.935, 7.141, 7.515], [8.431, 10.871, 8.692], [6.548, 2.845, 0.521], [10.861, 2.571, 4.419], [9.819, 6.003, 2.365], [2.844, 2.553, 4.022], [3.169, 9.745, 7.208], [6.498, 2.956, 3.851], [9.324, 8.501, 7.6], [0.07, 10.111, 9.764]], "Y": [[10.154, 9.652, 5.825], [6.376, 3.775, 8.861], [8.659, 1.406, 4.003], [4.36, 0.586, 7.696], [7.165, 8.956, 8.836], [1.34, 5.733, 7.831], [1.258, 1.181, 2.964], [3.83, 3.477, 5.954], [10.327, 1.01, 8.813], [4.882, 7.021, 3.276], [7.226, 4.028, 5.652], [4.675, 1.056, 3.433]]}}, "run_times": ["melt and quench on the learned potential PET-MAD-S 1.6 (with VASP's single points, to correct its pressure), 5 runs (102 atoms): 7,553 to 11,276 s each on 4 vCPUs (AMD EPYC).", "r²SCAN+rVV10 relaxation in VASP, 6 runs (102 atoms): 364 to 629 s each on 16 vCPUs (AMD EPYC, Intel Xeon).", "r²SCAN response to a field in VASP, 4 runs (102 atoms): 1,213 to 3,642 s each on 16 vCPUs (AMD EPYC, Intel Xeon).", "r²SCAN+rVV10 force constants in VASP, 4 runs (102 atoms): 538 to 817 s each on 16 vCPUs (AMD EPYC, Intel Xeon).", "r²SCAN+rVV10 elastic constants in VASP, 5 runs (102 atoms): 798 to 1,591 s each on 16 vCPUs (AMD EPYC, Intel Xeon).", "HSE06 levels in VASP, 4 runs (102 atoms): 257 to 813 s each on 16 vCPUs (AMD EPYC).", "r²SCAN optical spectrum in VASP, 4 runs (102 atoms): 841 to 1,230 s each on 16 vCPUs (AMD EPYC).", "melt and quench on the learned potential PET-MAD-S 1.6 (102 atoms): 3,647 s on 4 vCPUs (Intel Xeon).", "r²SCAN+rVV10 elastic constants in VASP, with no result: 1,536 s on 16 vCPUs (Intel Xeon)."]}